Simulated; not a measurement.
{"material": "amorphous SiO₂/largely crystalline HfO₂ with an oxide layer of Pr", "family": "dipole layers between amorphous silica and largely crystalline hafnia", "design": {"dopant": "Pr", "codopant": null, "share": 50}, "added_cations_1e14_per_cm2": {"Pr": 7.26}, "method": "Learned potentials made this structure. NEP89 quenched the two films, and PET-MAD relaxed them, and then, with every mass set to 25 u, melted the middle of the stack at 5000 K, held it at 3200 K for 4.5 ps, cooled it to 1400 K in 9 ps and then to 100 K, and relaxed it. r²SCAN in our DFT code at 500 eV (PAW, Γ point, dipole correction) then relaxed it for up to 12 steps, towards 0.12 eV/Å. Atoms tagged 0 stayed where the potentials put them, and those tagged 2 moved as one body. The undoped stacks' and crystalline oxides' values were calculated beforehand in our DFT code, with the same PAW files. A threshold shift is the vacuum step of a blank, which is the same stack with a layer of HfO₂, less this stack's. The learned potential is poor for open 4f shells, so it melted La in place of Pr, and only the DFT relaxation tells the two apart. There Pr is trivalent, with its 4f electrons held in the core, so their levels are left out of the gap.", "check_against_measurements": "This method missed its check: for six elements, differences between mean shifts were 0.32 V off, where 0.25 was allowed and predicting no change gives 0.44. That supports a large change's direction, and not its size. The other quantities are unchecked. No measured shift was compared for Pr.", "limits": "There is no silicon channel, gate metal or fixed charge, and the layer was put at the interface by hand. The potentials have no explicit long-range electrostatics. PET-MAD's energies favour large dipoles more than r²SCAN's do, so it probably exaggerates differences between layers. The slab's free faces can set its gap. The melt's height is fixed by an assumed volume for each oxide, which the added thickness mostly repeats.", "note": "This is one small glass. Its step scatters from glass to glass by 0.6 to 1.2 V, depending on the layer, so only the mean of many is a prediction. A state's shares are as our DFT code divides it among the atoms, and another division would give other shares.", "caution": "Some of these results are doubtful; see the notes after them.", "zero_of_the_shifts": "The blank only adds HfO₂ to HfO₂, which should shift nothing, yet its vacuum step lies 0.26 ± 0.05 V from that of the stack with no layer, for an unknown cause. So the zero of these shifts is unsure by about that much, and those from the blank were mostly more negative than the measured ones.", "threshold_shift_of_all_cells_V": {"mean": -0.682, "standard_error": 0.071, "cells": 128, "mean_from_the_stack_with_no_layer": -0.417}, "r2SCAN": {"vacuum_step_hafnia_less_silica_eV": -1.06, "slab_gap_eV": 3.98, "highest_filled_state_shares": {"Si": 0.0, "O": 0.96, "Hf": 0.03, "Pr": 0.01}, "lowest_empty_state_shares": {"Si": 0.0, "O": 0.39, "Hf": 0.61, "Pr": 0.0}, "threshold_shift_V": -1.032, "largest_force_left_eV_per_angstrom": 0.115, "dopants": {"Pr": {"effective_coordination_number": 5.71, "oxygen_bond_angstrom": 2.449, "share_of_its_oxygens_on_Si": 0.47, "share_of_its_oxygens_on_Hf": 0.68}}, "Si_O_Si_bridges": 39, "oxygens_on_one_Si": 17, "O_O_bonds": 0}, "structure_from_the_learned_potentials": {"cell_angstrom": [10.5, 10.5, 30.0], "elements": "Si O Si Si Si O O O O Si O O Si O O O O O Si O O Si O O Si Si O Si O Si O O O O Si O O Si O Si O O O Si Si O Si Si Si O Si O O O Si O O O O O O O O Si O O O O O Si O O O Hf Hf Hf Hf Hf Hf O Hf O Hf O O O O O Hf Hf O O O O Hf O O O Hf O O O O O Hf O O O O Hf Hf Hf Hf O O O O O O O O Hf O Hf O O O Hf O O O O Hf O O O O Hf O Hf O O Hf O O O O O Pr O O Pr Pr Pr O O Pr O Pr Pr O O Pr O", "tags": "11110110001110111110001100100110001001000111100100111100011001000011011112122121111121212221122221111212121121221211221111211221112211222222122211111111111111111111", "positions_angstrom": [[4.886, 0.846, 14.286], [7.46, 0.044, 12.913], [6.999, 5.783, 14.024], [2.692, 7.948, 9.623], [8.864, 7.868, 6.608], [7.196, 2.303, 11.673], [1.842, 8.014, 11.041], [5.533, 2.681, 6.945], [7.373, 4.471, 6.305], [2.384, 2.802, 9.161], [1.659, 2.548, 13.098], [9.048, 3.92, 10.575], [1.463, 8.918, 12.429], [10.433, 10.126, 8.836], [5.064, 1.201, 12.734], [8.84, 1.293, 10.012], [8.431, 8.159, 10.839], [1.889, 2.173, 10.443], [7.58, 7.703, 9.584], [9.747, 3.645, 5.656], [7.304, 3.575, 8.749], [9.928, 2.061, 6.036], [1.908, 0.606, 17.148], [1.149, 10.496, 12.056], [4.35, 5.27, 9.065], [6.373, 3.944, 7.456], [3.655, 9.267, 9.641], [0.784, 9.171, 7.824], [3.167, 4.187, 8.946], [1.235, 4.484, 15.464], [9.74, 2.039, 12.336], [6.188, 0.344, 5.926], [8.029, 0.079, 7.772], [1.421, 7.861, 8.509], [8.714, 2.408, 11.147], [2.064, 2.247, 7.697], [4.922, 0.519, 8.279], [4.743, 5.274, 12.086], [10.311, 8.581, 6.687], [8.949, 4.845, 6.438], [3.718, 6.763, 9.144], [2.583, 3.636, 15.928], [5.905, 1.73, 15.234], [8.4, 4.636, 9.256], [5.187, 9.821, 9.434], [1.906, 10.106, 7.141], [2.13, 1.106, 6.564], [6.449, 0.851, 11.964], [5.07, 1.144, 6.779], [5.334, 5.141, 7.796], [1.941, 4.124, 12.615], [3.401, 1.169, 14.8], [5.913, 0.144, 10.611], [7.722, 6.007, 9.779], [7.746, 10.481, 6.166], [3.649, 1.097, 5.98], [9.071, 6.394, 5.933], [0.799, 5.684, 16.407], [5.074, 5.025, 10.497], [9.815, 1.931, 7.665], [0.899, 1.515, 5.566], [3.56, 4.244, 12.518], [9.45, 4.824, 7.995], [9.256, 0.728, 8.604], [8.181, 7.773, 8.093], [7.981, 8.925, 5.726], [0.162, 3.238, 15.574], [6.078, 4.933, 12.965], [8.751, 1.072, 5.449], [0.621, 1.308, 12.839], [6.13, 8.47, 9.316], [1.133, 4.8, 11.425], [8.998, 7.761, 16.25], [7.051, 9.164, 24.122], [4.318, 7.842, 14.138], [8.801, 6.58, 23.023], [5.299, 1.329, 23.02], [3.624, 5.587, 20.305], [5.299, 6.578, 23.024], [4.278, 8.601, 17.398], [7.113, 5.206, 20.372], [4.326, 6.792, 12.42], [8.755, 2.053, 18.917], [0.306, 8.815, 18.247], [1.798, 10.459, 24.492], [2.721, 3.769, 20.016], [0.054, 5.172, 22.544], [1.728, 6.308, 20.951], [0.05, 9.167, 24.123], [1.799, 6.579, 23.028], [0.046, 10.421, 22.539], [2.999, 0.647, 19.656], [5.38, 4.054, 20.258], [3.548, 10.416, 22.536], [0.05, 3.915, 24.125], [7.051, 2.442, 22.733], [1.797, 2.765, 24.548], [5.418, 6.526, 20.85], [8.76, 9.264, 17.524], [5.386, 1.188, 20.937], [8.81, 6.482, 20.948], [8.801, 8.016, 24.55], [9.71, 0.608, 17.773], [5.299, 10.457, 24.493], [7.168, 10.28, 20.426], [0.051, 7.697, 22.733], [3.72, 6.577, 15.492], [6.895, 6.059, 18.565], [8.798, 10.458, 24.497], [3.423, 9.459, 20.624], [8.801, 1.329, 23.022], [3.55, 9.165, 24.121], [0.98, 0.278, 18.852], [1.8, 8.019, 24.551], [3.402, 7.677, 19.652], [6.848, 8.75, 17.935], [7.052, 10.415, 22.537], [3.549, 7.691, 22.735], [1.384, 9.295, 20.452], [8.737, 9.045, 19.822], [8.546, 3.935, 19.767], [4.272, 2.429, 19.777], [0.049, 2.449, 22.73], [1.718, 1.715, 15.573], [7.983, 10.295, 15.907], [7.051, 7.692, 22.734], [8.797, 5.207, 24.494], [5.409, 7.584, 18.752], [8.53, 1.232, 20.878], [0.28, 2.085, 19.507], [5.3, 2.765, 24.547], [3.546, 5.164, 22.541], [10.359, 7.816, 20.12], [5.42, 9.164, 20.149], [7.047, 5.166, 22.539], [3.549, 2.442, 22.733], [5.298, 5.206, 24.497], [3.548, 3.914, 24.124], [8.801, 2.766, 24.55], [1.797, 1.331, 23.019], [7.146, 0.796, 18.704], [5.3, 8.016, 24.548], [7.05, 3.913, 24.122], [1.8, 5.208, 24.504], [0.272, 0.825, 14.38], [4.731, 2.388, 17.893], [6.993, 4.962, 15.435], [0.073, 8.249, 12.95], [0.362, 4.364, 20.339], [1.414, 4.983, 13.931], [8.508, 6.074, 13.494], [9.973, 6.379, 11.696], [4.842, 4.286, 16.501], [8.395, 1.962, 15.233], [5.117, 9.755, 14.663], [8.306, 3.07, 17.201], [8.35, 8.73, 14.043], [6.369, 7.288, 14.231], [5.503, 0.069, 17.072], [8.881, 5.557, 17.079], [2.647, 8.78, 13.499], [4.094, 5.76, 18.271], [2.3, 7.325, 17.314], [10.477, 6.264, 18.886]]}, "structure_after_r2SCAN": {"cell_angstrom": [10.5, 10.5, 30.0], "elements": "Si O Si Si Si O O O O Si O O Si O O O O O Si O O Si O O Si Si O Si O Si O O O O Si O O Si O Si O O O Si Si O Si Si Si O Si O O O Si O O O O O O O O Si O O O O O Si O O O Hf Hf Hf Hf Hf Hf O Hf O Hf O O O O O Hf Hf O O O O Hf O O O Hf O O O O O Hf O O O O Hf Hf Hf Hf O O O O O O O O Hf O Hf O O O Hf O O O O Hf O O O O Hf O Hf O O Hf O O O O O Pr O O Pr Pr Pr O O Pr O Pr Pr O O Pr O", "tags": "11110110001110111110001100100110001001000111100100111100011001000011011112122121111121212221122221111212121121221211221111211221112211222222122211111111111111111111", "positions_angstrom": [[4.896, 1.015, 14.14], [7.463, 0.207, 12.836], [6.97, 5.933, 13.929], [2.695, 7.947, 9.618], [8.864, 7.868, 6.608], [7.171, 2.417, 11.562], [1.816, 8.035, 11.022], [5.533, 2.681, 6.945], [7.373, 4.471, 6.305], [2.384, 2.802, 9.161], [1.654, 2.633, 12.978], [9.075, 3.972, 10.554], [1.431, 8.987, 12.37], [10.433, 10.126, 8.836], [5.023, 1.352, 12.581], [8.869, 1.317, 10.012], [8.475, 8.11, 10.852], [1.97, 2.101, 10.433], [7.597, 7.7, 9.594], [9.747, 3.645, 5.656], [7.304, 3.575, 8.749], [9.928, 2.061, 6.036], [1.835, 0.884, 17.022], [1.077, 10.544, 11.952], [4.35, 5.27, 9.065], [6.373, 3.944, 7.456], [3.667, 9.261, 9.645], [0.784, 9.171, 7.824], [3.167, 4.187, 8.946], [1.099, 4.678, 15.186], [9.715, 2.122, 12.321], [6.188, 0.344, 5.926], [8.029, 0.079, 7.772], [1.421, 7.861, 8.509], [8.709, 2.467, 11.105], [2.064, 2.247, 7.697], [4.922, 0.519, 8.279], [4.718, 5.374, 12.039], [10.311, 8.581, 6.687], [8.949, 4.845, 6.438], [3.718, 6.763, 9.144], [2.499, 3.91, 15.627], [5.959, 1.879, 15.04], [8.389, 4.658, 9.244], [5.195, 9.821, 9.427], [1.906, 10.106, 7.141], [2.13, 1.106, 6.564], [6.435, 0.967, 11.878], [5.07, 1.144, 6.779], [5.334, 5.141, 7.796], [1.917, 4.188, 12.413], [3.449, 1.368, 14.749], [5.936, 0.174, 10.565], [7.684, 6.01, 9.747], [7.746, 10.481, 6.166], [3.649, 1.097, 5.98], [9.071, 6.394, 5.933], [0.674, 5.899, 16.102], [5.084, 5.036, 10.482], [9.815, 1.931, 7.665], [0.899, 1.515, 5.566], [3.527, 4.364, 12.505], [9.45, 4.824, 7.995], [9.256, 0.728, 8.604], [8.181, 7.773, 8.093], [7.981, 8.925, 5.726], [0.093, 3.392, 15.337], [6.041, 5.034, 12.928], [8.751, 1.072, 5.449], [0.623, 1.376, 12.743], [6.146, 8.471, 9.346], [1.21, 4.79, 11.125], [8.869, 7.889, 16.105], [6.938, 9.441, 23.882], [4.334, 8.001, 14.005], [8.688, 6.857, 22.783], [5.186, 1.606, 22.78], [3.498, 5.853, 20.084], [5.186, 6.855, 22.784], [4.154, 8.837, 17.149], [6.991, 5.474, 20.13], [4.309, 6.91, 12.298], [8.653, 2.306, 18.674], [0.252, 9.01, 18.026], [1.685, 10.736, 24.251], [2.581, 4.048, 19.803], [-0.059, 5.449, 22.303], [1.593, 6.594, 20.721], [-0.062, 9.444, 23.882], [1.686, 6.856, 22.787], [-0.066, 10.698, 22.298], [2.842, 0.937, 19.532], [5.252, 4.335, 20.022], [3.435, 10.693, 22.296], [-0.063, 4.192, 23.884], [6.938, 2.719, 22.492], [1.685, 3.042, 24.308], [5.301, 6.805, 20.613], [8.667, 9.43, 17.326], [5.28, 1.478, 20.703], [8.716, 6.731, 20.704], [8.688, 8.293, 24.31], [9.594, 0.802, 17.593], [5.186, 10.734, 24.253], [7.062, 10.538, 20.175], [-0.062, 7.974, 22.492], [3.722, 6.715, 15.316], [6.782, 6.34, 18.341], [8.685, 10.735, 24.257], [3.291, 9.71, 20.421], [8.688, 1.606, 22.782], [3.437, 9.442, 23.881], [0.854, 0.525, 18.675], [1.687, 8.296, 24.311], [3.268, 7.931, 19.416], [6.735, 9.053, 17.787], [6.939, 10.692, 22.297], [3.436, 7.968, 22.495], [1.264, 9.538, 20.255], [8.666, 9.293, 19.617], [8.437, 4.238, 19.452], [4.131, 2.696, 19.563], [-0.064, 2.726, 22.489], [1.723, 1.936, 15.416], [7.983, 10.397, 15.682], [6.938, 7.968, 22.493], [8.684, 5.484, 24.254], [5.276, 7.86, 18.519], [8.411, 1.497, 20.644], [0.166, 2.354, 19.278], [5.187, 3.042, 24.306], [3.433, 5.441, 22.301], [10.297, 8.021, 19.891], [5.275, 9.452, 19.918], [6.934, 5.442, 22.298], [3.436, 2.719, 22.493], [5.185, 5.483, 24.256], [3.436, 4.19, 23.884], [8.688, 3.043, 24.31], [1.684, 1.608, 22.779], [7.018, 1.088, 18.481], [5.187, 8.293, 24.307], [6.937, 4.19, 23.882], [1.687, 5.485, 24.263], [0.319, 0.909, 14.29], [4.571, 2.61, 17.686], [6.866, 5.238, 15.389], [0.074, 8.296, 12.932], [0.244, 4.606, 20.138], [1.185, 5.119, 13.604], [8.504, 6.108, 13.436], [10.067, 6.366, 11.736], [4.717, 4.577, 16.305], [8.425, 2.022, 15.03], [5.097, 9.923, 14.508], [8.278, 3.27, 16.936], [8.357, 8.817, 13.896], [6.382, 7.468, 14.005], [5.389, 0.336, 16.897], [8.78, 5.683, 16.953], [2.632, 8.918, 13.421], [3.946, 6.007, 18.054], [2.16, 7.51, 17.121], [10.446, 6.45, 18.646]]}, "notes_on_the_results": {"known_limit": "Where our DFT code holds a lanthanide's 4f shell in the core, it uses pslibrary's PAW files with an added f projector. That projector was set by agreement with VASP, so a repeat in VASP isn't wholly independent. "}, "run_times": ["melt and quench of 2 cells with the learned potential PET-MAD, 64 runs (164 atoms): 1,977 to 4,476 s each on 4 vCPUs (AMD EPYC, Intel Xeon).", "r²SCAN relaxation in our DFT code, 128 runs (164 atoms): 141 to 1,120 s each on 16 vCPUs (AMD EPYC, Intel Xeon).", "HSE06 single point in our DFT code, 4 runs (164 atoms): 504 to 854 s each on 16 vCPUs (AMD EPYC, Intel Xeon)."]}